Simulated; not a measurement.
{"formula": "NiAsP", "space_group": "P2_13", "property": "orbital make-up of the electronic states", "method": {"name": "r²SCAN, with Löwdin's projections of the states", "program": "our DFT code", "known_error": "In our tests on 61 crystals, our DFT code and VASP agreed within 0.05 eV on a centre and 1 point on a share nine times in ten, but another choice of orbitals often changes a share by 10 to 60% of itself, and typically moves a centre by 0.1 eV, or by 0.3 for an early metal's d and 0.7 for a metal's p."}, "notes": ["Our DFT code projects the states on free atoms' orbitals, made orthogonal by Löwdin's method, and our own script averages over energy, so counts and shares are approximate.", "A shell's centre is the mean energy of the middle 80% of its filled states, over all its element's atoms, and its marks are the means around their 10% and 90% points. Its count includes its share of the bonds, so a formally empty shell has one too.", "Energies are from the Fermi level, and states are counted down to −12 eV, or −17 for As 4s, As 4p and P 3p. A shell may have gaps between its marks, so its centre is a mean and needn't be a level. Weight in a distant band can pull a mark far out, and the centre too.", "Densities of states are of both spins, and are converged to about 5%, except beside narrow peaks and in dips. Those at the Fermi level are averaged over about 0.1 eV, so beside a steep edge they take in its tail.", "The rest of the states lies in shells that aren't named, such as most elements' outer s, or in no orbital, as between the atoms. Most metals' empty p shells aren't projected on, so their neighbours' counts and shares take in part of that weight."], "structure": {"cell": {"a": 5.595}, "sites": [["Ni", "4a", 0.0096, 0.0096, 0.0096], ["As", "4a", 0.381, 0.381, 0.381], ["P", "4a", 0.619, 0.619, 0.619]], "relaxed_in": "r²SCAN", "starting_structure": "a calculated one from the Open Quantum Materials Database"}, "values": {"filled_shells": {"Ni 3d": {"electrons_per_atom": 8.7, "centre_eV": -2.86, "lower_mark_eV": -4.5, "upper_mark_eV": -1.8}, "As 4s": {"electrons_per_atom": 1.7, "centre_eV": -11.04, "lower_mark_eV": -13.7, "upper_mark_eV": -5.2}, "As 4p": {"electrons_per_atom": 3.4, "centre_eV": -3.77, "lower_mark_eV": -8.6, "upper_mark_eV": -0.9}, "P 3p": {"electrons_per_atom": 3.5, "centre_eV": -3.81, "lower_mark_eV": -8.2, "upper_mark_eV": -1.0}}, "states_at_the_fermi_level_per_eV_per_atom": 0.14, "mean_states_per_eV_per_atom_in_ranges_from_the_fermi_level": {"−1.5 to 0 eV": 0.41, "−0.3 to 0 eV": 0.2, "0 to 0.3 eV": 0.11, "0 to 1.5 eV": 0.32}, "shares_at_the_fermi_level_percent": {"As 4p": 31, "P 3p": 29, "Ni 3d": 27, "As 4s": 3, "the rest": 10}, "states_at_the_fermi_level_per_eV_per_atom_of_its_element": {"Ni 3d": 0.12, "As 4s": 0.011, "As 4p": 0.13, "P 3p": 0.12}}, "ground_state": {"method": "r²SCAN", "program": "our DFT code", "energy_above_hull_meV_per_atom": 32, "magnetic_order": "none"}, "notes_on_the_results": {"notes": ["Within 1.5 eV of the Fermi level the density of states, per eV and atom and averaged over about 0.1 eV, is highest (0.68) at −0.95 eV. Within 1.5 eV of the Fermi level it is lowest (0.10) at +0.05 eV.", "The remaining notes are on the crystal's structure and ground state.", "Another structure of this formula, one from Alexandria in space group P2_1/c, lies 15 meV per atom below the crystal."]}, "run_times": {"this_property": ["Our DFT code, r²SCAN single point with density of states (12 atoms, 7×7×7 k-mesh, 12×12×12 k-mesh for the density of states): 22 s on 16 vCPUs (AMD EPYC)."]}}